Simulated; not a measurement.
{"material": "P6₃/mmc Ti₂AlC(0001) on P2₁3 PtAl(100)", "family": "joints between two conductors", "design": {"substrate": "PtAl", "film": "Ti2AlC", "fit": 1}, "method": "One abrupt interface between two stoichiometric slabs in vacuum, at 0 K, with the film strained to the substrate. Indices are on the axes of each space group's standard setting. Each crystal was relaxed beforehand in r²SCAN+rVV10 in VASP. The learned potential PET-MAD ranked its faces and endings, and with D3 chose the arrangement, and but for magnetic metals and some other magnets set the film's thinning and inner displacements and each slab's far face, which DFT holds as they are. r²SCAN+rVV10 in our DFT code (PAW, 480 eV, dipole correction) relaxed up to 6 Å on each side of the interface, and the same atoms of each slab alone, for up to three pairs of endings. The values are those of the pair with the highest work of separation less the cost of its two cuts, which is the potential's less what the bare slabs gain in DFT.", "check_against_measurements": {"summary": "The works were compared with published values for 30 pairs. The 6 pairs of solid elements, whose values rest on estimated surface energies, were 0.27 J/m² off (root mean square), but the 24 of a metal on a carbide, nitride or boride, mostly measured as liquid drops and then raised by 28% (the median by which the solid metals' calculated surface energies exceed their liquids' measured surface tensions), were 1.3 J/m² too high on average, and their differences hardly beat predicting none (1.15 against 1.26 J/m²). The work functions of 41 faces, nearly all of elements, were 0.31 eV off, and 0.11 eV too low on average. Works between other compounds, and the distance, are unchecked. About a fifth of the library was added after this comparison: most of its magnets, ordered alloys and semimetals, every crystal of over 24 atoms, and those with Pr, Nd or a noble gas.", "properties": {"work of separation": {"bar": "missed, with an error in a change of 1.18 J/m², against a bar of 0.45 and 1.44 for predicting no change", "least_change_taken_as_resolved": "1.45 J/m²"}, "contact potential": {"bar": "missed, with an error in a change of 0.41 eV, against a bar of 0.30 and 0.82 for predicting no change", "least_change_taken_as_resolved": "0.45 eV"}}}, "warnings": ["Nothing tests how far the two crystals would react in time, or whether this interface could be grown. Other faces, endings or oxygen contents can give very different values."], "substrate": {"formula": "PtAl", "space_group": "P2_13", "lattice_lengths_A": [4.869, 4.869, 4.869], "face": "(100)", "cells_in_the_ending": 1, "outer_planes_before_relaxing": "PtAl, PtAl at 0.9 Å, PtAl at 2.4 Å", "on_the_relaxed_bare_face": "each element's outermost atom lies at a depth of 0.0 Å for Al and 0.0 Å for Pt", "bare_work_function_eV": 4.56}, "film": {"formula": "Ti2AlC", "space_group": "P6_3/mmc", "lattice_lengths_A": [3.052, 3.052, 13.682], "face": "(0001)", "cells_in_the_ending": 1, "outer_planes_before_relaxing": "Ti, C at 1.1 Å, Ti at 2.3 Å", "on_the_relaxed_bare_face": "each element's outermost atom lies at a depth of 0.0 Å for Ti, 1.1 Å for C and 4.6 Å for Al", "note": "The lattice lengths are the unstrained crystal's, and the bare levels the strained film's.", "bare_work_function_eV": 4.8}, "fit": "15 cells of Ti₂AlC(0001) on 5 of PtAl(100), with [7-5-20] along [012], in 118.5 Å² and 220 atoms; the film is strained by +0.9% and −2.9% in the plane and +0.6% along its normal", "values": {"work_of_separation_J_per_m2": 3.97, "shortest_distance_across_A": 2.48, "contact_potential_eV": 0.25}, "standard_errors": {}, "definitions": {"work_of_separation_J_per_m2": "The energy to part the interface into two relaxed slabs, with the film still strained.", "shortest_distance_across_A": "The shortest distance between an atom of the substrate and one of the film.", "contact_potential_eV": "The film's work function less the substrate's, on the bare faces that join."}, "search": ["the learned potential PET-MAD, with D3's dispersion, relaxed 64 placings of 2 pairs of endings, and has a work of separation of 4.38 J/m² for this one", "PtAl ends, before relaxing and in one cell of its face, in PtAl, PtAl at 0.9 Å, PtAl at 2.4 Å", "Ti₂AlC ends, before relaxing and in one cell of its face, in Ti, C at 1.1 Å, Ti at 2.3 Å"], "other_endings": ["in the same DFT with Ti₂AlC ending in Al, Ti at 2.3 Å, which ranks 1.36 J/m² behind: contact potential −0.30 eV and work of separation 2.62 J/m², with a bare work function of 4.26 eV for Ti₂AlC and Al–Pt nearest across (its joined cell's furthest atom, of Pt, moved 1.06 Å)"], "bonding": "shortest distance across 2.48 Å (Ti–Pt, the film's atom first); contacts within 1.17 times their covalent radii and 0.7 Å of both atoms' shortest: Ti–Pt 19.4 per nm² at 2.48–3.29 Å, Ti–Al 14.3 per nm² at 2.56–3.24 Å", "structure": {"cell_A": [[4.869, 9.738, 0.0], [-9.738, 4.869, 0.0], [0.0, 0.0, 38.4]], "symbols": "Pt Al Al Pt Pt Al Al Pt Pt Al Al Pt Pt Al Al Pt Pt Al Al Pt Pt Al Al Pt Pt Al Al Pt Pt Al Al Pt Pt Al Al Pt Pt Al Al Pt Pt Al Al Pt Pt Al Al Pt Pt Al Al Pt Pt Al Al Pt Pt Al Al Pt Pt Al Al Pt Pt Al Al Pt Pt Al Al Pt Pt Al Al Pt Pt Al Al Pt Pt Al Al Pt Pt Al Al Pt Pt Al Al Pt Pt Al Al Pt Pt Al Al Pt Al Ti C Ti Al Ti C Ti Al Ti C Ti Al Ti C Ti Al Ti C Ti Al Ti C Ti Al Ti C Ti Al Ti C Ti Al Ti C Ti Al Ti C Ti Al Ti C Ti Al Ti C Ti Al Ti C Ti Al Ti C Ti Al Ti C Ti Al Ti C Ti Al Ti C Ti Al Ti C Ti Al Ti C Ti Al Ti C Ti Al Ti C Ti Al Ti C Ti Al Ti C Ti Al Ti C Ti Al Ti C Ti Al Ti C Ti Al Ti C Ti Al Ti C Ti Al Ti C Ti Al Ti C Ti", "substrate_atoms": 100, "positions_from_the_learned_potential_A": [[-2.89, 7.72, 7.23], [-0.49, 6.84, 7.18], [-2.85, 5.32, 7.91], [-0.42, 9.28, 8.0], [-4.4, 6.82, 9.6], [-1.95, 7.77, 9.54], [-4.41, 9.26, 10.44], [-1.98, 5.33, 10.45], [-2.9, 7.77, 11.96], [-0.46, 6.85, 11.96], [-2.92, 5.35, 12.85], [-0.46, 9.26, 12.88], [-4.44, 6.85, 14.39], [-1.96, 7.77, 14.39], [-4.39, 9.24, 15.32], [-2.0, 5.4, 15.25], [-2.94, 7.65, 16.88], [-0.46, 6.95, 16.96], [-3.22, 5.28, 17.61], [-0.22, 9.41, 17.71], [-2.89, 12.59, 7.23], [-0.49, 11.71, 7.18], [-2.85, 10.19, 7.91], [-5.28, 4.41, 8.0], [-4.4, 11.69, 9.6], [-1.95, 12.64, 9.54], [-4.41, 14.13, 10.44], [-1.98, 10.2, 10.45], [-2.9, 12.64, 11.96], [-0.46, 11.71, 11.96], [-2.91, 10.2, 12.87], [-5.35, 4.4, 12.84], [-4.39, 11.68, 14.47], [-1.99, 12.62, 14.4], [-4.34, 14.06, 15.28], [-1.93, 10.18, 15.27], [-2.97, 12.38, 17.48], [-0.47, 11.69, 16.76], [-2.76, 9.95, 17.62], [-5.6, 4.31, 17.58], [-7.76, 7.72, 7.23], [-5.36, 6.84, 7.18], [-7.72, 5.32, 7.91], [-5.28, 9.28, 8.0], [0.47, 1.95, 9.6], [-6.82, 7.77, 9.54], [0.46, 4.39, 10.44], [-6.85, 5.33, 10.45], [-7.77, 7.77, 11.96], [-5.33, 6.85, 11.96], [-7.8, 5.34, 12.83], [-5.34, 9.28, 12.88], [0.47, 1.99, 14.4], [-6.86, 7.81, 14.41], [0.43, 4.42, 15.31], [-6.88, 5.35, 15.2], [-7.84, 7.82, 16.93], [-5.44, 6.79, 16.9], [-7.91, 5.4, 17.49], [-5.39, 9.15, 17.75], [1.98, 7.72, 7.23], [-5.36, 11.71, 7.18], [2.02, 5.32, 7.91], [4.45, 9.28, 8.0], [0.47, 6.82, 9.6], [2.92, 7.77, 9.54], [0.46, 9.26, 10.44], [-6.85, 10.2, 10.45], [1.97, 7.77, 11.96], [-5.33, 11.71, 11.96], [1.97, 5.35, 12.88], [4.42, 9.25, 12.87], [0.49, 6.85, 14.44], [2.91, 7.75, 14.44], [0.58, 9.23, 15.29], [-6.84, 10.24, 15.36], [2.06, 7.79, 17.41], [-5.33, 11.59, 17.04], [1.8, 5.33, 17.64], [4.41, 9.32, 17.62], [-2.89, 2.85, 7.23], [-0.49, 1.97, 7.18], [2.02, 10.19, 7.91], [-0.42, 4.41, 8.0], [0.47, 11.69, 9.6], [-1.95, 2.9, 9.54], [-4.41, 4.39, 10.44], [2.89, 10.2, 10.45], [-2.9, 2.9, 11.96], [-0.46, 1.98, 11.96], [1.98, 10.19, 12.85], [-0.45, 4.42, 12.87], [0.47, 11.68, 14.36], [-1.95, 2.92, 14.35], [-4.46, 4.41, 15.21], [2.98, 10.18, 15.22], [-2.94, 3.0, 16.68], [-0.49, 2.08, 16.88], [2.11, 10.47, 17.51], [-0.75, 4.53, 17.69], [-6.02, 8.15, 31.22], [-6.56, 9.79, 28.98], [-4.83, 9.47, 27.81], [-6.03, 8.18, 26.66], [-6.57, 9.81, 24.4], [-6.0, 8.15, 22.16], [-4.82, 9.46, 21.05], [-6.55, 9.8, 19.94], [-6.66, 5.22, 31.22], [-7.21, 6.87, 28.98], [-5.48, 6.55, 27.81], [-6.68, 5.26, 26.66], [-7.22, 6.89, 24.4], [-6.67, 5.26, 22.11], [-5.46, 6.56, 20.95], [-7.15, 6.89, 19.77], [-2.44, 12.04, 31.22], [-7.86, 3.95, 28.98], [-6.13, 3.63, 27.81], [-2.46, 12.07, 26.66], [-7.87, 3.97, 24.4], [-2.46, 12.09, 22.12], [-6.13, 3.61, 20.95], [-3.01, 13.67, 19.8], [1.45, 5.22, 31.22], [0.9, 6.87, 28.98], [2.63, 6.55, 27.81], [1.44, 5.26, 26.66], [0.9, 6.89, 24.4], [1.45, 5.25, 22.16], [2.61, 6.57, 21.01], [0.88, 6.85, 19.79], [0.8, 2.3, 31.22], [0.25, 3.95, 28.98], [-7.76, 8.5, 27.81], [0.79, 2.34, 26.66], [0.25, 3.97, 24.4], [0.8, 2.32, 22.12], [-7.71, 8.48, 21.01], [0.33, 3.94, 19.85], [-4.72, 13.99, 31.22], [-0.4, 1.03, 28.98], [-8.4, 5.58, 27.81], [-4.73, 14.02, 26.66], [-0.4, 1.05, 24.4], [-4.73, 14.04, 22.13], [-8.39, 5.58, 20.95], [-0.39, 1.0, 19.81], [-5.37, 11.07, 31.22], [3.82, 7.84, 28.98], [-4.18, 12.39, 27.81], [-5.38, 11.1, 26.66], [3.82, 7.87, 24.4], [-5.39, 11.12, 22.17], [-4.22, 12.42, 20.98], [3.77, 7.84, 19.82], [-0.82, 7.17, 31.22], [-1.37, 8.82, 28.98], [0.36, 8.5, 27.81], [-0.83, 7.21, 26.66], [-1.38, 8.84, 24.4], [-0.83, 7.18, 22.17], [0.33, 8.47, 21.03], [-1.42, 8.79, 19.89], [-1.47, 4.25, 31.22], [-2.02, 5.89, 28.98], [-0.29, 5.58, 27.81], [-1.48, 4.28, 26.66], [-2.03, 5.92, 24.4], [-1.47, 4.25, 22.12], [-0.26, 5.55, 21.01], [-1.97, 5.9, 19.88], [-2.12, 1.33, 31.22], [-2.67, 2.97, 28.98], [-0.94, 2.65, 27.81], [-2.13, 1.36, 26.66], [-2.68, 3.0, 24.4], [-2.15, 1.37, 22.09], [-0.94, 2.64, 20.93], [-2.62, 2.98, 19.68], [2.1, 8.15, 31.22], [1.55, 9.79, 28.98], [3.28, 9.47, 27.81], [2.09, 8.18, 26.66], [1.54, 9.81, 24.4], [2.07, 8.18, 22.16], [3.27, 9.46, 20.98], [1.49, 9.7, 19.88], [-3.74, 6.2, 31.22], [-4.29, 7.84, 28.98], [-2.56, 7.52, 27.81], [-3.75, 6.23, 26.66], [-4.3, 7.87, 24.4], [-3.74, 6.21, 22.14], [-2.57, 7.51, 21.01], [-4.24, 7.86, 19.77], [-4.39, 3.28, 31.22], [-4.94, 4.92, 28.98], [-3.21, 4.6, 27.81], [-4.4, 3.31, 26.66], [-4.95, 4.94, 24.4], [-4.39, 3.28, 22.09], [-3.17, 4.58, 20.97], [-4.9, 4.93, 19.9], [-0.17, 10.09, 31.22], [-0.72, 11.74, 28.98], [1.01, 11.42, 27.81], [-0.18, 10.13, 26.66], [-0.73, 11.76, 24.4], [-0.2, 10.15, 22.12], [0.98, 11.42, 20.87], [-0.8, 11.71, 19.72], [-3.09, 9.12, 31.22], [-3.64, 10.76, 28.98], [-1.91, 10.45, 27.81], [-3.1, 9.15, 26.66], [-3.65, 10.79, 24.4], [-3.1, 9.15, 22.16], [-1.95, 10.46, 20.97], [-3.73, 10.79, 19.88]], "relaxed_positions_A": [[-2.89, 7.72, 7.23], [-0.49, 6.84, 7.18], [-2.85, 5.32, 7.91], [-0.42, 9.28, 8.0], [-4.4, 6.82, 9.6], [-1.95, 7.77, 9.54], [-4.41, 9.26, 10.44], [-1.98, 5.33, 10.45], [-2.9, 7.77, 11.96], [-0.46, 6.85, 11.96], [-2.92, 5.34, 12.85], [-0.46, 9.26, 12.87], [-4.44, 6.87, 14.38], [-1.97, 7.77, 14.41], [-4.38, 9.25, 15.32], [-2.0, 5.4, 15.24], [-2.93, 7.65, 16.91], [-0.48, 6.96, 17.02], [-3.21, 5.29, 17.61], [-0.21, 9.45, 17.73], [-2.89, 12.59, 7.23], [-0.49, 11.71, 7.18], [-2.85, 10.19, 7.91], [-5.28, 4.41, 8.0], [-4.4, 11.69, 9.6], [-1.95, 12.64, 9.54], [-4.41, 14.13, 10.44], [-1.98, 10.2, 10.45], [-2.9, 12.64, 11.96], [-0.46, 11.71, 11.96], [-2.91, 10.2, 12.87], [-5.36, 4.4, 12.83], [-4.4, 11.67, 14.46], [-2.01, 12.63, 14.43], [-4.34, 14.06, 15.26], [-1.92, 10.17, 15.27], [-2.99, 12.41, 17.38], [-0.48, 11.71, 16.78], [-2.75, 9.97, 17.63], [-5.59, 4.3, 17.6], [-7.76, 7.72, 7.23], [-5.36, 6.84, 7.18], [-7.72, 5.32, 7.91], [-5.28, 9.28, 8.0], [0.47, 1.95, 9.6], [-6.82, 7.77, 9.54], [0.46, 4.39, 10.44], [-6.85, 5.33, 10.45], [-7.77, 7.77, 11.96], [-5.33, 6.85, 11.96], [-7.8, 5.33, 12.83], [-5.35, 9.28, 12.88], [0.47, 2.0, 14.38], [-6.86, 7.81, 14.44], [0.43, 4.43, 15.31], [-6.87, 5.35, 15.21], [-7.85, 7.82, 16.98], [-5.43, 6.78, 16.93], [-7.9, 5.39, 17.51], [-5.39, 9.14, 17.75], [1.98, 7.72, 7.23], [-5.36, 11.71, 7.18], [2.02, 5.32, 7.91], [4.45, 9.28, 8.0], [0.47, 6.82, 9.6], [2.92, 7.77, 9.54], [0.46, 9.26, 10.44], [-6.85, 10.2, 10.45], [1.97, 7.77, 11.96], [-5.33, 11.71, 11.96], [1.97, 5.34, 12.89], [4.41, 9.25, 12.85], [0.48, 6.84, 14.43], [2.91, 7.75, 14.46], [0.58, 9.22, 15.29], [-6.83, 10.23, 15.36], [2.04, 7.8, 17.36], [-5.35, 11.57, 17.11], [1.8, 5.34, 17.65], [4.41, 9.32, 17.63], [-2.89, 2.85, 7.23], [-0.49, 1.97, 7.18], [2.02, 10.19, 7.91], [-0.42, 4.41, 8.0], [0.47, 11.69, 9.6], [-1.95, 2.9, 9.54], [-4.41, 4.39, 10.44], [2.89, 10.2, 10.45], [-2.9, 2.9, 11.96], [-0.46, 1.98, 11.96], [1.98, 10.19, 12.85], [-0.46, 4.42, 12.86], [0.46, 11.69, 14.36], [-1.96, 2.92, 14.35], [-4.46, 4.43, 15.21], [3.0, 10.18, 15.21], [-2.95, 3.0, 16.69], [-0.47, 2.09, 16.85], [2.13, 10.46, 17.52], [-0.76, 4.53, 17.68], [-6.02, 8.18, 31.24], [-6.57, 9.82, 28.99], [-4.84, 9.51, 27.82], [-6.03, 8.21, 26.67], [-6.58, 9.85, 24.41], [-6.0, 8.17, 22.17], [-4.83, 9.48, 21.07], [-6.54, 9.81, 19.93], [-6.67, 5.26, 31.24], [-7.22, 6.9, 28.99], [-5.49, 6.58, 27.82], [-6.68, 5.29, 26.67], [-7.22, 6.93, 24.41], [-6.67, 5.27, 22.12], [-5.46, 6.58, 20.96], [-7.15, 6.9, 19.79], [-2.45, 12.08, 31.24], [-7.87, 3.98, 28.99], [-6.14, 3.66, 27.82], [-2.46, 12.11, 26.67], [-7.87, 4.01, 24.41], [-2.46, 12.11, 22.13], [-6.13, 3.64, 20.95], [-3.01, 13.68, 19.79], [1.45, 5.26, 31.24], [0.9, 6.9, 28.99], [2.63, 6.58, 27.82], [1.44, 5.29, 26.67], [0.89, 6.93, 24.41], [1.45, 5.27, 22.18], [2.61, 6.58, 21.01], [0.89, 6.87, 19.81], [0.8, 2.34, 31.24], [0.25, 3.98, 28.99], [-7.76, 8.53, 27.82], [0.79, 2.37, 26.67], [0.24, 4.01, 24.41], [0.8, 2.34, 22.11], [-7.71, 8.49, 21.01], [0.33, 3.98, 19.85], [-4.72, 14.02, 31.24], [-0.4, 1.06, 28.99], [-8.41, 5.61, 27.82], [-4.73, 14.06, 26.67], [-0.41, 1.08, 24.41], [-4.73, 14.06, 22.13], [-8.39, 5.6, 20.93], [-0.4, 1.02, 19.79], [-5.37, 11.1, 31.24], [3.82, 7.88, 28.99], [-4.19, 12.43, 27.82], [-5.38, 11.14, 26.67], [3.81, 7.9, 24.41], [-5.39, 11.14, 22.18], [-4.22, 12.43, 20.99], [3.78, 7.86, 19.82], [-0.83, 7.21, 31.24], [-1.37, 8.85, 28.99], [0.35, 8.53, 27.82], [-0.84, 7.24, 26.67], [-1.38, 8.87, 24.41], [-0.83, 7.21, 22.18], [0.33, 8.49, 21.04], [-1.41, 8.81, 19.89], [-1.48, 4.29, 31.24], [-2.02, 5.93, 28.99], [-0.29, 5.61, 27.82], [-1.49, 4.32, 26.67], [-2.03, 5.95, 24.41], [-1.47, 4.27, 22.14], [-0.26, 5.58, 21.02], [-1.95, 5.93, 19.87], [-2.12, 1.36, 31.24], [-2.67, 3.01, 28.99], [-0.94, 2.69, 27.82], [-2.14, 1.4, 26.67], [-2.68, 3.03, 24.41], [-2.15, 1.39, 22.09], [-0.94, 2.67, 20.92], [-2.63, 3.01, 19.71], [2.1, 8.18, 31.24], [1.55, 9.82, 28.99], [3.28, 9.51, 27.82], [2.08, 8.21, 26.67], [1.54, 9.85, 24.41], [2.08, 8.2, 22.16], [3.27, 9.49, 20.98], [1.48, 9.73, 19.88], [-3.75, 6.23, 31.24], [-4.3, 7.88, 28.99], [-2.57, 7.56, 27.82], [-3.76, 6.27, 26.67], [-4.3, 7.9, 24.41], [-3.74, 6.24, 22.15], [-2.56, 7.53, 21.02], [-4.24, 7.89, 19.8], [-4.4, 3.31, 31.24], [-4.94, 4.96, 28.99], [-3.22, 4.64, 27.82], [-4.41, 3.34, 26.67], [-4.95, 4.98, 24.41], [-4.39, 3.3, 22.1], [-3.16, 4.6, 20.98], [-4.89, 4.95, 19.89], [-0.18, 10.13, 31.24], [-0.73, 11.77, 28.99], [1.0, 11.45, 27.82], [-0.19, 10.16, 26.67], [-0.73, 11.8, 24.41], [-0.2, 10.17, 22.13], [0.99, 11.44, 20.87], [-0.79, 11.73, 19.73], [-3.1, 9.15, 31.24], [-3.65, 10.8, 28.99], [-1.92, 10.48, 27.82], [-3.11, 9.19, 26.67], [-3.65, 10.82, 24.41], [-3.1, 9.17, 22.17], [-1.94, 10.48, 20.97], [-3.74, 10.8, 19.89]], "largest_force_eV_per_A": 0.015}, "run_times": ["structure search with the learned potential PET-MAD and D3 (220 atoms): 440 s on 16 vCPUs (AMD EPYC).", "r²SCAN+rVV10 relaxation of a slab in our DFT code, 5 runs (100 to 220 atoms): 43 to 517 s each on 16 vCPUs (AMD EPYC).", "r²SCAN+rVV10 single point of a slab in our DFT code, 2 runs (220 atoms): 395 to 487 s each on 60 vCPUs (Intel Xeon).", "r²SCAN+rVV10 single point of a slab in our DFT code, 3 runs (100 to 120 atoms): 41 to 268 s each on 16 vCPUs (AMD EPYC)."]}